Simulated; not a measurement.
{"film": "silicon-rich hydrogenated amorphous silicon nitride (SiN:H) with 13% H", "guest": "Be", "method": "Plane-wave PAW DFT in our DFT code, at Γ, in fixed periodic cells with one added atom of the guest. Many starts were proposed by a learned potential, and r²SCAN found every structure here, with a cutoff of 330 eV, coarse grids and a held total spin. Energies are single points at those structures, with a free spin and the program's search for lower electronic states, in r²SCAN, r²SCAN+rVV10 and PBEsol at 570 eV, and in HSE06 and DD-PBE0 at 510 eV. (The cutoffs are smooth, and the program's warnings quote their upper ends, 10% higher.) Another method may prefer another site, spin or path than r²SCAN's. DD-PBE0 is PBE0 with 1/ε∞ of exact exchange, here 0.25. A full shell with a wide gap was tested for a magnetic state only in r²SCAN. There is no spin–orbit coupling, and no thermal or zero-point term. A cell's highest filled and lowest empty Kohn–Sham levels are given where they lie at the guest, shifted for its images, which can put them outside the gap.", "cells": "The film is modelled by 5 periodic cells, with no surface, which were chosen from 12 for a low energy and a wide gap. Each was built from chosen groups, with no dangling bond, by Wooten, Winer and Weaire's bond switching on our own rough springs, at a chosen 2.6 g/cm³, so its chemistry is assumed, and a deposited film has more defects. The learned potential PET-MAD-S 1.6 then relaxed each, with or without a brief anneal, and kept whichever of 50 or more local disturbances lowered it, and r²SCAN+rVV10 relaxed it to zero stress. This record uses 2 of them.", "check_against_measurements": "We found no measured energy of solution or charge level to check these against. Ten ions' bonds in silica, two silicate glasses and As₂Se₃ were a mean of 3.7% from those in X-ray absorption, and mostly too long, which missed our mark of 3%. The measured ions have compensating charges nearby, which these lack, and six are in a glass of another composition.", "known_errors": "Cells scatter by a median 0.14 eV, and in 10 trials another seed's first search moved the stablest energy by a mean of 0.15 eV (each about 6% of a typical one), and at worst by 0.65 eV. In cells four times as large, 9 energies at charge +1 moved by a mean of 0.02 eV (about 1%), 16 at +2 by 0.10 eV (2%), and 10 at higher charges by 0.25 eV (5%), and at worst by 0.53 eV. About a tenth of charged sites have a potential that is centred away from the guest, and can be further off. VASP's r²SCAN, at the same structures, differed from 21 energies of solution by a mean of 0.04 eV (1.5%). A search twice as hard found a site over 0.1 eV lower for 16 of 81 charges, and ended that much higher for 3. Real films have rarer and deeper sites, and other defects, than a few small cells do, and their density may differ.", "film_alone": {"atoms_in_a_cell": {"Si": 52, "N": 56, "H": 16}, "density_g_per_cm3": 2.63, "r²SCAN_permittivity_at_Γ_as_a_median_of_three_cells": {"static": 7.06, "optical": 4.07}, "gap_at_Γ_eV": {"r²SCAN": 2.62, "r²SCAN+rVV10": 2.59, "PBEsol": 2.21, "HSE06": 3.29, "DD-PBE0": 4.03}, "flaws_summed_over_these_cells": {"Si with 3 bonds": 2}}, "definitions": "An energy of solution is that of moving one atom from its own crystal (hcp Be, relaxed in each semilocal method on a dense mesh), or from the vacuum, to the lowest site found in a cell. Any electrons go to or from the middle of that method's gap. A real contact sets another Fermi level, and each eV higher adds the charge × 1 eV, so a negative energy needn't mean that the metal dissolves. A charge is the whole cell's, and needn't be the guest's oxidation state. Its images are corrected by Kumagai and Oba's scheme. Charges from 0 to +2 were tried. A learned potential relaxed over 100 starts in a cell, in its voids and its bonds, and at each charge r²SCAN relaxed the lowest few and some others. The guest replaces no atom, so a slow reaction with the film could end lower. A charge has values only if r²SCAN leaves no loose electron, hole or spin in the film in at least half of the cells, though the film's own bonds may take up or give a pair of electrons. A level under 0 or over the gap lies in a band. Two of the film's atoms count as bonded up to 0.33 Å over their covalent radii's sum, unless both are Si, Ge, B or P and they share two or more N, O or C neighbours. A bond is listed as broken or made only if their distance also changes by over 0.5 Å, and a metal's contacts with metals, Si or Ge aren't listed.", "stablest_charge_at_mid-gap": {"r²SCAN": "0", "r²SCAN+rVV10": "0", "PBEsol": "0", "HSE06": "0", "DD-PBE0": "0"}, "its_mean_energy_of_solution_eV": {"from_its_crystal": {"r²SCAN": -0.19, "r²SCAN+rVV10": -0.27, "PBEsol": -0.1}, "from_the_free_atom": {"r²SCAN": -3.98, "r²SCAN+rVV10": -4.16, "PBEsol": -4.08, "HSE06": -3.74, "DD-PBE0": -3.73}}, "mean_charge_levels_over_the_valence_edge_eV": {"r²SCAN": {"+2/0": 0.46}, "r²SCAN+rVV10": {"+2/0": 0.44}, "PBEsol": {"+2/0": 0.44}, "HSE06": {"+2/0": 0.96}, "DD-PBE0": {"+2/0": 1.33}}, "methods_agree_on": {"the_stablest_charge": true, "the_sign_from_its_crystal": true, "the_sign_from_the_free_atom": true}, "by_charge": {"0": {"mean_from_its_crystal_eV": {"r²SCAN": -0.19, "r²SCAN+rVV10": -0.27, "PBEsol": -0.1}, "mean_from_the_free_atom_eV": {"r²SCAN": -3.98, "r²SCAN+rVV10": -4.16, "PBEsol": -4.08, "HSE06": -3.74, "DD-PBE0": -3.73}, "r²SCAN_lowest_sites": {"cell 1": {"from_its_crystal_eV": -0.19, "film's_bonds_changed": {"broken": {"N–H": 1}}, "neighbours_Å": "H 1.35, N 1.60, N 1.73", "cell's_moment_μB": 0, "atoms_within_3.6_Å_of_the_guest_xyz": "H -0.92 0.81 0.57; N 0.06 -0.82 -1.38; N 1.63 -0.29 0.49; Si 1.78 -0.88 -1.26; H -1.66 -1.57 0.71; H -1.16 1.22 2.17; Si -1.37 -0.69 -2.29; Si 1.62 -1.55 1.70; Si 2.08 1.22 1.49; H 1.19 1.06 2.64; N 0.36 -1.25 2.83; H -1.65 0.68 -2.73; N 1.56 2.74 0.88; N -2.84 -1.27 -1.54; Si -2.84 -2.04 -0.05; N 0.03 2.57 -2.38; H -0.90 2.24 -2.62"}, "cell 2": {"from_its_crystal_eV": -0.19, "film's_bonds_changed": {"broken": {"N–H": 1}}, "neighbours_Å": "H 1.45, N 1.65, N 1.84, N 2.09", "cell's_moment_μB": 0, "atoms_within_3.6_Å_of_the_guest_xyz": "H -0.02 -1.02 1.02; N 1.28 1.02 -0.20; N -1.43 0.85 0.79; N -0.62 -0.91 -1.78; Si -2.04 -0.78 1.37; Si 1.57 1.95 1.18; Si -0.66 1.93 2.00; Si 1.74 1.69 -1.66; Si -2.55 1.59 -0.43; Si 0.04 -2.54 -1.87; N 1.50 0.43 -2.80; Si -0.06 0.01 -3.23; Si -2.37 -1.06 -2.07; N -0.35 -3.30 -0.38; N -3.19 0.12 -1.18; Si -1.97 -2.79 0.09; H 3.08 0.28 1.70; N 2.57 1.00 2.21"}}}, "+2": {"mean_from_its_crystal_eV": {"r²SCAN": 1.52, "r²SCAN+rVV10": 1.43, "PBEsol": 1.24}, "mean_from_the_free_atom_eV": {"r²SCAN": -2.28, "r²SCAN+rVV10": -2.45, "PBEsol": -2.74, "HSE06": -2.37, "DD-PBE0": -2.36}, "r²SCAN_lowest_sites": {"cell 1": {"from_its_crystal_eV": 1.86, "charge_correction_in_that_eV": 0.9, "film's_bonds_changed": "none", "neighbours_Å": "H 1.42, N 1.68, N 1.69", "cell's_moment_μB": 0, "atoms_within_3.6_Å_of_the_guest_xyz": "H 1.28 0.54 -0.25; N 0.28 -1.65 0.08; N -1.48 0.81 0.11; H -1.88 0.61 -0.83; H -0.26 1.34 2.22; Si 1.67 -1.55 1.35; N 1.81 -0.01 2.04; Si 2.21 0.55 -1.54; Si -1.26 -2.57 0.40; Si 1.64 -2.17 -1.03; Si -2.75 -0.15 1.07; N 1.79 -1.00 -2.24; Si 0.41 0.32 3.07; Si -1.67 2.67 0.30; N -2.71 -1.64 0.20; N 1.56 2.09 -1.91; N 2.84 -1.82 0.15; N -0.12 3.39 0.24; H -2.50 -0.23 -2.31"}, "cell 2": {"from_its_crystal_eV": 1.17, "charge_correction_in_that_eV": 0.94, "film's_bonds_changed": "none", "neighbours_Å": "N 1.71, N 1.72, N 1.77", "cell's_moment_μB": 0, "atoms_within_3.6_Å_of_the_guest_xyz": "N 1.53 0.76 0.13; N -1.16 0.57 1.13; N -0.41 -1.02 -1.38; H 2.20 -0.02 0.21; Si -2.38 1.43 -0.09; Si -2.01 -0.97 1.77; Si 1.98 1.57 -1.41; Si 0.14 -0.14 -2.91; Si -0.47 1.72 2.38; N 1.70 0.26 -2.45; Si 1.78 1.80 1.60; Si -2.18 -1.22 -1.71; Si 0.25 -2.70 -1.50; N -3.00 -0.06 -0.80; N 0.77 2.82 -1.63; Si -1.05 2.44 -2.06; N -0.12 -3.41 0.02; N -1.05 1.06 -3.13; Si -1.77 -2.96 0.47"}}}}, "charges_with_no_value": {"+1": "In r²SCAN a hole lies in the film, or in a new bond between its anions, in most or all of the cells."}, "doubts": ["Some of these results are doubtful; see the notes after them."], "notes_on_the_results": {"doubts": ["No lower charge than the stablest was tried."]}, "run_times": ["the guest's starting places, by geometry alone, 2 runs: 10 to 12 s each on 4 vCPUs (AMD EPYC 9755).", "relaxations with a learned potential, and not DFT, 12 runs (125 atoms): 6 to 30 s each on one shared H100.", "relaxations at each charge, in r²SCAN at the searches' cutoff, in our DFT code, 2 runs (125 atoms): 42 to 56 s each on one H100.", "single points in r²SCAN, then r²SCAN+rVV10, then PBEsol, with the search for lower states, in our DFT code, 6 runs (124 to 125 atoms): 68 to 119 s each on 8 vCPUs (AMD EPYC, AMD EPYC 9755, Intel Xeon).", "single points in HSE06, then DD-PBE0, with the search for lower states, in our DFT code, 2 runs (124 atoms): 13 to 14 s each on one H200.", "relaxations at each charge, in r²SCAN at the searches' cutoff, in our DFT code (125 atoms): 29 s on 4 vCPUs (AMD EPYC 9755).", "single points in HSE06, then DD-PBE0, with the search for lower states, in our DFT code, 4 runs (125 atoms): 13 to 21 s each on one H100.", "relaxations of the film with the guest taken out, in r²SCAN at the searches' cutoff, in our DFT code, 2 runs (124 atoms): 205 to 213 s each on 4 vCPUs (AMD EPYC 9755).", "single points in r²SCAN, with the search for lower states, in our DFT code (124 atoms): 53 s on 8 vCPUs (AMD EPYC 9755).", "the free atom in r²SCAN, in our DFT code (1 atoms): 161 s on 8 vCPUs (AMD EPYC).", "the free atom in r²SCAN+rVV10, in our DFT code (1 atoms): 165 s on 8 vCPUs (AMD EPYC).", "the free atom in PBEsol, in our DFT code (1 atoms): 28 s on 8 vCPUs (AMD EPYC).", "the free atom in HSE06, in our DFT code (1 atoms): 61 s on 8 vCPUs (AMD EPYC).", "the free atom in DD-PBE0, in our DFT code (1 atoms): 42 s on 8 vCPUs (AMD EPYC).", "the guest's own crystal, relaxed in r²SCAN, in our DFT code (2 atoms): 19 s on 8 vCPUs (AMD EPYC).", "the guest's own crystal, relaxed in r²SCAN+rVV10, in our DFT code (2 atoms): 23 s on 8 vCPUs (AMD EPYC).", "the guest's own crystal, relaxed in PBEsol, in our DFT code (2 atoms): 16 s on 8 vCPUs (AMD EPYC)."]}